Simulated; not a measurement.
{"material": "amorphous Hf₀.₈Si₀.₂O₂ on Si", "family": "amorphous insulators on silicon, germanium and other cubic channels", "design": {"channel": "Si", "host": "Hf", "guest": "Si", "share": 0.2, "nitrogen": 0}, "what": "one periodic stack of amorphous Hf₀.₈Si₀.₂O₂ and Si(001), with two interfaces", "formula": "Hf32O96Si96", "method": "A stack is periodic, with two abrupt interfaces on Si(001), and has no native oxide, interlayer, hydrogen or fixed charge. The insulator has just enough extra anions to take the electrons of the faces' cut bonds. The insulator was melted and quenched between the faces by the learned potential PET-MAD, with every mass set to 25 u, under restraints that keep the channel whole, its back bonds free of anions, the anions apart and the film unpolarised. Then r²SCAN relaxed it for up to about eight steps at one k-point, with the channel's inner planes held, and lined up the two sides by the potentials at their atoms. The insulator's edges are medians over 6 cells of the glass alone, which PET-MAD quenched and r²SCAN relaxed. They are from PBE0 with 1/ε∞ of exact exchange, in one snapshot of PET-MAD's zero-point and 300 K vibrations. The channel's edges are HSE06's at r²SCAN's lattice, with the valence edge raised as spin–orbit coupling raises r²SCAN's. The code is our DFT code, but for the channel's lattice and spin–orbit shift and the glass's ε∞, which are VASP's.", "check_against_measurements": {"summary": "This method failed its check, against internal photoemission from one group on 12 channels and photoemission from seven groups on silicon. Between channels, a change in the insulator's conduction edge over the channel's valence edge was 0.68 eV off (root mean square), where 0.5 was allowed and predicting no change gives 0.70. A change of insulator was 0.69 eV off for electrons, against 0.64, and 0.87 for holes, against 0.92. Without silica, both were about twice as far off as predicting no change. Against internal photoemission, the conduction edges of insulators other than silica lay 0.5 eV too low on silicon, on average, and 0.5 eV too high on germanium. Barriers for holes were 0.7 eV too high on average, and Al₂O₃'s and HfO₂'s on silicon 0.9 to 2.3 eV too high. Nine of the alloy channels weren't compared, SiGe among them. The channel's gap, which the barrier for electrons subtracts, is unchecked, as are the density, the permittivity and the bonds.", "properties": {}}, "caveats": ["The potential feels no long-range field, and it sets where the ions near the interface end up, and so the interface's dipole. Melting eight pairs again in r²SCAN moved their mean barriers by up to 0.7 eV, and the standard errors leave that out.", "A stack has a gap if r²SCAN gives it over 0.3 eV at its one k-point. The others are averaged in, and the mean is unsound if they are the majority.", "By our own rule, a cell is partly crystallised if its cations' strongest Bragg peak is over half a perfect crystal's. Glassy ones have 0.15 to 0.4 of it, and some lie between.", "The hybrid's gaps of these glasses can miss those of real films by about 2 eV either way. Silica's is 9.9 eV against a measured 8.9 (Afanas'ev and Stesmans, 2000)."], "against_photoemission": "This very pair wasn't compared. In the check's Hf₀.₇Si₀.₃O₂ on Si, the insulator's conduction edge over the channel's valence edge is 0.37 eV below the median of 2 series of measurements (whose values span 0.5 eV), and the barrier for holes is 1.20 eV above the median of 2 series of measurements (whose values span 0.6 eV). In the check's Hf₀.₉Si₀.₁O₂ on Si, the insulator's conduction edge over the channel's valence edge is 0.25 eV below one group's measured value, and the barrier for holes is 0.63 eV above one group's measured value. This design may miss by another amount.", "this_stack": {"electron_barrier_ev": 2.626, "hole_barrier_ev": 2.854, "r2scan_gap_at_one_k_point_ev": 0.299}, "mean_of_all_stacks": {"electron_barrier_ev": 1.78, "hole_barrier_ev": 3.702, "percent_with_a_gap": 90.0}, "partly_crystallised": false, "strongest_bragg_peak_of_the_cations": 0.204, "mean_atom_of_the_channel_faces": {"bonds_to_insulator_anions": 1.875, "bonds_to_insulator_cations": 0.0, "bonds_along_the_face": 0.125, "share_with_under_four_bonds": 0.0}, "largest_force_left_ev_angstrom": 0.067, "quench_ps": 13.8, "structure_from_learned_potential": {"lattice_angstrom": [[10.88, 0.0, 0.0], [0.0, 10.88, 0.0], [0.0, 0.0, 31.54]], "sites_fractional": [["Si", 0.0102, 0.0226, 0.4288], ["Si", 0.2243, 0.2268, 0.4327], ["Si", 0.9918, 0.4965, 0.4329], ["Si", 0.2728, 0.7894, 0.4278], ["Si", 0.4441, 0.9455, 0.4278], ["Si", 0.7888, 0.2765, 0.4348], ["Si", 0.5099, 0.5307, 0.4368], ["Si", 0.7232, 0.7351, 0.428], ["Si", 0.127, 0.3786, 0.3895], ["Si", 0.3713, 0.1212, 0.3904], ["Si", 0.1208, 0.8806, 0.386], ["Si", 0.3704, 0.6287, 0.3891], ["Si", 0.6216, 0.3747, 0.3958], ["Si", 0.8742, 0.1335, 0.3855], ["Si", 0.6135, 0.8745, 0.3859], ["Si", 0.8756, 0.6291, 0.3886], ["Si", 0.0037, 0.2546, 0.3442], ["Si", 0.2496, 0.0024, 0.3441], ["Si", 0.9993, 0.7501, 0.3448], ["Si", 0.2506, 0.5005, 0.3458], ["Si", 0.5018, 0.2493, 0.3487], ["Si", 0.7471, 0.0016, 0.3457], ["Si", 0.4963, 0.7458, 0.3435], ["Si", 0.7467, 0.4978, 0.3476], ["Si", 0.125, 0.125, 0.3018], ["Si", 0.375, 0.375, 0.3018], ["Si", 0.125, 0.625, 0.3018], ["Si", 0.375, 0.875, 0.3018], ["Si", 0.625, 0.125, 0.3018], ["Si", 0.875, 0.375, 0.3018], ["Si", 0.625, 0.625, 0.3018], ["Si", 0.875, 0.875, 0.3018], ["Si", 0.0, 0.0, 0.2587], ["Si", 0.25, 0.25, 0.2587], ["Si", 0.0, 0.5, 0.2587], ["Si", 0.25, 0.75, 0.2587], ["Si", 0.5, 0.0, 0.2587], ["Si", 0.75, 0.25, 0.2587], ["Si", 0.5, 0.5, 0.2587], ["Si", 0.75, 0.75, 0.2587], ["Si", 0.125, 0.375, 0.2156], ["Si", 0.375, 0.125, 0.2156], ["Si", 0.125, 0.875, 0.2156], ["Si", 0.375, 0.625, 0.2156], ["Si", 0.625, 0.375, 0.2156], ["Si", 0.875, 0.125, 0.2156], ["Si", 0.625, 0.875, 0.2156], ["Si", 0.875, 0.625, 0.2156], ["Si", 0.0, 0.25, 0.1725], ["Si", 0.25, 0.0, 0.1725], ["Si", 0.0, 0.75, 0.1725], ["Si", 0.25, 0.5, 0.1725], ["Si", 0.5, 0.25, 0.1725], ["Si", 0.75, 0.0, 0.1725], ["Si", 0.5, 0.75, 0.1725], ["Si", 0.75, 0.5, 0.1725], ["Si", 0.125, 0.125, 0.1294], ["Si", 0.375, 0.375, 0.1294], ["Si", 0.125, 0.625, 0.1294], ["Si", 0.375, 0.875, 0.1294], ["Si", 0.625, 0.125, 0.1294], ["Si", 0.875, 0.375, 0.1294], ["Si", 0.625, 0.625, 0.1294], ["Si", 0.875, 0.875, 0.1294], ["Si", 0.0005, 0.9963, 0.0869], ["Si", 0.2536, 0.2465, 0.0848], ["Si", 0.0006, 0.4964, 0.086], ["Si", 0.2534, 0.7507, 0.086], ["Si", 0.4992, 0.9989, 0.0848], ["Si", 0.7509, 0.2551, 0.0861], ["Si", 0.5038, 0.4978, 0.0848], ["Si", 0.7512, 0.753, 0.0874], ["Si", 0.1274, 0.3718, 0.0424], ["Si", 0.3781, 0.1232, 0.039], ["Si", 0.1253, 0.8733, 0.043], ["Si", 0.3843, 0.6311, 0.0429], ["Si", 0.6359, 0.3809, 0.0392], ["Si", 0.8776, 0.1262, 0.0461], ["Si", 0.6297, 0.8742, 0.0431], ["Si", 0.8771, 0.6305, 0.0456], ["Si", 0.023, 0.2205, 0.0017], ["Si", 0.2284, 0.0107, 0.9983], ["Si", 0.0245, 0.7227, 0.0013], ["Si", 0.2397, 0.5197, 0.0046], ["Si", 0.5301, 0.2326, 0.9989], ["Si", 0.7363, 0.0219, 0.0031], ["Si", 0.5279, 0.7361, 0.9976], ["Si", 0.7426, 0.5375, 0.9979], ["Hf", 0.7248, 0.0032, 0.5943], ["Si", 0.9201, 0.051, 0.6738], ["Hf", 0.264, 0.925, 0.8039], ["O", 0.4174, 0.1171, 0.6523], ["Hf", 0.3632, 0.0617, 0.5936], ["O", 0.4908, 0.7516, 0.5107], ["O", 0.8642, 0.1894, 0.6834], ["O", 0.4518, 0.6455, 0.677], ["O", 0.826, 0.4646, 0.8783], ["O", 0.6258, 0.1171, 0.9881], ["O", 0.2866, 0.2672, 0.8315], ["O", 0.2103, 0.7465, 0.4721], ["O", 0.7711, 0.3693, 0.7746], ["Hf", 0.1164, 0.8451, 0.9076], ["Hf", 0.8932, 0.2994, 0.7361], ["Hf", 0.7366, 0.4712, 0.8233], ["Hf", 0.505, 0.7059, 0.8091], ["O", 0.4333, 0.5793, 0.5719], ["O", 0.6613, 0.4294, 0.5968], ["O", 0.4886, 0.8085, 0.8617], ["Si", 0.7407, 0.4938, 0.5572], ["O", 0.7438, 0.7439, 0.8907], ["Hf", 0.6766, 0.8882, 0.8599], ["O", 0.999, 0.7569, 0.8675], ["Hf", 0.5619, 0.1901, 0.9025], ["O", 0.7986, 0.3985, 0.5254], ["O", 0.6588, 0.8003, 0.8008], ["O", 0.2054, 0.392, 0.5518], ["Hf", 0.987, 0.5698, 0.6816], ["O", 0.1853, 0.8207, 0.6982], ["O", 0.0655, 0.0354, 0.6843], ["O", 0.182, 0.6395, 0.5451], ["O", 0.8326, 0.5236, 0.9567], ["O", 0.7751, 0.202, 0.4775], ["Hf", 0.2334, 0.5227, 0.5911], ["Hf", 0.266, 0.0053, 0.6847], ["Si", 0.1401, 0.4969, 0.7582], ["O", 0.1226, 0.1184, 0.4386], ["O", 0.7608, 0.7946, 0.4717], ["O", 0.8251, 0.6166, 0.8103], ["O", 0.3983, 0.5864, 0.7702], ["O", 0.9436, 0.9749, 0.4699], ["Hf", 0.9634, 0.36, 0.9045], ["O", 0.2366, 0.9799, 0.6236], ["O", 0.8386, 0.9946, 0.8631], ["O", 0.9514, 0.2481, 0.9559], ["O", 0.6304, 0.6315, 0.984], ["O", 0.1866, 0.0084, 0.7506], ["Hf", 0.5365, 0.1571, 0.7939], ["O", 0.3565, 0.4398, 0.6309], ["O", 0.3722, 0.1069, 0.9013], ["O", 0.1317, 0.8108, 0.7871], ["O", 0.5778, 0.9996, 0.9005], ["Hf", 0.2271, 0.5273, 0.9059], ["Si", 0.1991, 0.2651, 0.5265], ["O", 0.5475, 0.2745, 0.8454], ["O", 0.8917, 0.3867, 0.4414], ["O", 0.6567, 0.8414, 0.7169], ["O", 0.4213, 0.9411, 0.5536], ["O", 0.9949, 0.766, 0.5145], ["O", 0.1392, 0.0778, 0.8244], ["O", 0.2981, 0.4738, 0.9604], ["O", 0.057, 0.2336, 0.517], ["O", 0.3358, 0.5138, 0.8575], ["Si", 0.1086, 0.6787, 0.5036], ["O", 0.1865, 0.5873, 0.7203], ["O", 0.4035, 0.8776, 0.6925], ["O", 0.5779, 0.3624, 0.6709], ["O", 0.0557, 0.5612, 0.4736], ["O", 0.8877, 0.2843, 0.5932], ["Si", 0.5194, 0.8963, 0.5196], ["Si", 0.5019, 0.6111, 0.5271], ["O", 0.6562, 0.9334, 0.5339], ["O", 0.1261, 0.6146, 0.9928], ["O", 0.8698, 0.956, 0.7103], ["Hf", 0.2081, 0.1641, 0.8792], ["O", 0.4907, 0.9713, 0.4756], ["O", 0.646, 0.0232, 0.813], ["O", 0.8243, 0.1315, 0.7699], ["O", 0.8867, 0.6962, 0.6522], ["O", 0.5648, 0.5303, 0.8228], ["O", 0.2749, 0.1672, 0.5543], ["Hf", 0.9809, 0.7056, 0.8021], ["O", 0.8586, 0.4268, 0.6802], ["O", 0.2334, 0.7075, 0.9136], ["O", 0.9123, 0.9092, 0.7877], ["O", 0.3045, 0.1813, 0.7159], ["O", 0.6691, 0.1654, 0.6155], ["O", 0.4782, 0.8085, 0.9566], ["O", 0.2556, 0.9362, 0.9539], ["Hf", 0.5612, 0.807, 0.6673], ["O", 0.2661, 0.2749, 0.479], ["O", 0.741, 0.2071, 0.9092], ["Hf", 0.3272, 0.7102, 0.7208], ["O", 0.8134, 0.9831, 0.9609], ["O", 0.58, 0.9265, 0.6231], ["Hf", 0.3967, 0.4261, 0.807], ["O", 0.0213, 0.4385, 0.7341], ["Hf", 0.8835, 0.2319, 0.5322], ["O", 0.4749, 0.3069, 0.761], ["Hf", 0.9457, 0.0885, 0.8139], ["O", 0.2409, 0.391, 0.7675], ["Hf", 0.5174, 0.5094, 0.6339], ["Hf", 0.0405, 0.8824, 0.731], ["O", 0.6466, 0.5854, 0.5332], ["Hf", 0.8807, 0.0878, 0.9151], ["O", 0.6545, 0.6716, 0.63], ["Hf", 0.8538, 0.8809, 0.5166], ["O", 0.3865, 0.8131, 0.775], ["O", 0.9706, 0.7069, 0.7354], ["O", 0.0643, 0.033, 0.9062], ["O", 0.8748, 0.0055, 0.6295], ["O", 0.0397, 0.5304, 0.9028], ["Hf", 0.4083, 0.9128, 0.9106], ["O", 0.5922, 0.1064, 0.7329], ["O", 0.9525, 0.2198, 0.8632], ["O", 0.1301, 0.1221, 0.9877], ["O", 0.0356, 0.2197, 0.7703], ["O", 0.9837, 0.7613, 0.9517], ["O", 0.8393, 0.5789, 0.5819], ["Si", 0.7984, 0.6959, 0.6112], ["Hf", 0.4853, 0.2232, 0.6986], ["Hf", 0.7324, 0.9544, 0.7572], ["O", 0.8057, 0.8162, 0.5808], ["O", 0.85, 0.0531, 0.5458], ["O", 0.1506, 0.3249, 0.903], ["Hf", 0.7661, 0.3081, 0.6359], ["O", 0.4987, 0.2832, 0.9518], ["O", 0.2577, 0.9087, 0.8684], ["O", 0.0937, 0.561, 0.8013], ["O", 0.4589, 0.5252, 0.4856], ["O", 0.6253, 0.6249, 0.4364], ["Hf", 0.2213, 0.1958, 0.7739], ["O", 0.3786, 0.0734, 0.7957], ["O", 0.1028, 0.5425, 0.6352], ["Hf", 0.882, 0.6429, 0.9078]]}, "structure_after_r2scan": {"lattice_angstrom": [[10.88, 0.0, 0.0], [0.0, 10.88, 0.0], [0.0, 0.0, 31.54]], "sites_fractional": [["Si", 0.0104, 0.0196, 0.4304], ["Si", 0.2237, 0.2242, 0.4347], ["Si", 0.9917, 0.4959, 0.433], ["Si", 0.2731, 0.7859, 0.4289], ["Si", 0.4428, 0.9414, 0.4278], ["Si", 0.793, 0.2737, 0.4367], ["Si", 0.5123, 0.5247, 0.4356], ["Si", 0.7235, 0.7307, 0.4285], ["Si", 0.1281, 0.3766, 0.3904], ["Si", 0.3718, 0.1196, 0.3915], ["Si", 0.1216, 0.8773, 0.3864], ["Si", 0.3693, 0.6266, 0.3891], ["Si", 0.6252, 0.3697, 0.3947], ["Si", 0.8741, 0.1296, 0.3858], ["Si", 0.6139, 0.8735, 0.3868], ["Si", 0.8755, 0.6272, 0.3882], ["Si", 0.003, 0.2534, 0.3455], ["Si", 0.2487, 0.0023, 0.3451], ["Si", 0.9988, 0.7496, 0.345], ["Si", 0.2498, 0.4988, 0.346], ["Si", 0.5009, 0.2471, 0.3487], ["Si", 0.7462, 0.9999, 0.346], ["Si", 0.4967, 0.745, 0.3443], ["Si", 0.7476, 0.4963, 0.3477], ["Si", 0.125, 0.125, 0.3018], ["Si", 0.375, 0.375, 0.3018], ["Si", 0.125, 0.625, 0.3018], ["Si", 0.375, 0.875, 0.3018], ["Si", 0.625, 0.125, 0.3018], ["Si", 0.875, 0.375, 0.3018], ["Si", 0.625, 0.625, 0.3018], ["Si", 0.875, 0.875, 0.3018], ["Si", 0.0, 0.0, 0.2587], ["Si", 0.25, 0.25, 0.2587], ["Si", 0.0, 0.5, 0.2587], ["Si", 0.25, 0.75, 0.2587], ["Si", 0.5, 0.0, 0.2587], ["Si", 0.75, 0.25, 0.2587], ["Si", 0.5, 0.5, 0.2587], ["Si", 0.75, 0.75, 0.2587], ["Si", 0.125, 0.375, 0.2156], ["Si", 0.375, 0.125, 0.2156], ["Si", 0.125, 0.875, 0.2156], ["Si", 0.375, 0.625, 0.2156], ["Si", 0.625, 0.375, 0.2156], ["Si", 0.875, 0.125, 0.2156], ["Si", 0.625, 0.875, 0.2156], ["Si", 0.875, 0.625, 0.2156], ["Si", 0.0, 0.25, 0.1725], ["Si", 0.25, 0.0, 0.1725], ["Si", 0.0, 0.75, 0.1725], ["Si", 0.25, 0.5, 0.1725], ["Si", 0.5, 0.25, 0.1725], ["Si", 0.75, 0.0, 0.1725], ["Si", 0.5, 0.75, 0.1725], ["Si", 0.75, 0.5, 0.1725], ["Si", 0.125, 0.125, 0.1294], ["Si", 0.375, 0.375, 0.1294], ["Si", 0.125, 0.625, 0.1294], ["Si", 0.375, 0.875, 0.1294], ["Si", 0.625, 0.125, 0.1294], ["Si", 0.875, 0.375, 0.1294], ["Si", 0.625, 0.625, 0.1294], ["Si", 0.875, 0.875, 0.1294], ["Si", 0.0012, 0.9956, 0.0873], ["Si", 0.2526, 0.2463, 0.0848], ["Si", 0.9993, 0.4976, 0.0858], ["Si", 0.2521, 0.7503, 0.086], ["Si", 0.4987, 0.9993, 0.0852], ["Si", 0.7499, 0.256, 0.0862], ["Si", 0.5033, 0.4983, 0.0845], ["Si", 0.7506, 0.7525, 0.0877], ["Si", 0.1248, 0.371, 0.0423], ["Si", 0.3763, 0.1217, 0.0389], ["Si", 0.1227, 0.8711, 0.0426], ["Si", 0.3807, 0.6297, 0.0426], ["Si", 0.6353, 0.3816, 0.0385], ["Si", 0.8766, 0.1249, 0.0474], ["Si", 0.627, 0.8723, 0.0436], ["Si", 0.8747, 0.6307, 0.045], ["Si", 0.0206, 0.2177, 0.0026], ["Si", 0.2263, 0.0084, 0.9985], ["Si", 0.0203, 0.7224, 0.0], ["Si", 0.2356, 0.5188, 0.004], ["Si", 0.5303, 0.2293, 0.9998], ["Si", 0.7368, 0.0188, 0.0051], ["Si", 0.5228, 0.7363, 0.9981], ["Si", 0.7401, 0.5409, 0.997], ["Hf", 0.7125, 0.998, 0.5928], ["Si", 0.9101, 0.0456, 0.6741], ["Hf", 0.2538, 0.9211, 0.8031], ["O", 0.4096, 0.109, 0.654], ["Hf", 0.3761, 0.0374, 0.5944], ["O", 0.4952, 0.735, 0.5074], ["O", 0.8538, 0.1832, 0.6841], ["O", 0.4478, 0.6447, 0.6757], ["O", 0.8059, 0.439, 0.883], ["O", 0.6268, 0.1142, 0.9907], ["O", 0.2858, 0.2618, 0.8302], ["O", 0.2122, 0.7462, 0.4738], ["O", 0.773, 0.3799, 0.7762], ["Hf", 0.1078, 0.84, 0.9074], ["Hf", 0.8838, 0.2964, 0.7363], ["Hf", 0.7201, 0.4533, 0.8282], ["Hf", 0.5003, 0.7051, 0.8072], ["O", 0.4373, 0.5654, 0.5702], ["O", 0.664, 0.4249, 0.5967], ["O", 0.4837, 0.803, 0.8604], ["Si", 0.7456, 0.4864, 0.5572], ["O", 0.7348, 0.7525, 0.8959], ["Hf", 0.6706, 0.885, 0.8602], ["O", 0.9921, 0.7565, 0.8667], ["Hf", 0.5589, 0.1848, 0.902], ["O", 0.8152, 0.3913, 0.5282], ["O", 0.6592, 0.7918, 0.7997], ["O", 0.2028, 0.373, 0.5562], ["Hf", 0.9793, 0.5615, 0.6811], ["O", 0.1755, 0.8147, 0.6976], ["O", 0.0567, 0.0287, 0.6812], ["O", 0.1812, 0.6273, 0.5451], ["O", 0.8266, 0.5309, 0.9552], ["O", 0.7819, 0.1982, 0.4792], ["Hf", 0.227, 0.5118, 0.5917], ["Hf", 0.2562, 0.0028, 0.6834], ["Si", 0.129, 0.495, 0.758], ["O", 0.119, 0.1187, 0.4398], ["O", 0.7647, 0.785, 0.4727], ["O", 0.8257, 0.6062, 0.8302], ["O", 0.3911, 0.5838, 0.7679], ["O", 0.9441, 0.9706, 0.4714], ["Hf", 0.959, 0.3526, 0.9049], ["O", 0.2387, 0.968, 0.6226], ["O", 0.829, 0.9926, 0.8632], ["O", 0.948, 0.2443, 0.9568], ["O", 0.6236, 0.6304, 0.985], ["O", 0.1758, 0.0039, 0.7498], ["Hf", 0.5279, 0.1542, 0.7931], ["O", 0.3516, 0.4425, 0.6333], ["O", 0.3692, 0.1046, 0.9], ["O", 0.1181, 0.8073, 0.788], ["O", 0.5719, 0.9939, 0.9008], ["Hf", 0.2179, 0.5239, 0.9044], ["Si", 0.2077, 0.2464, 0.5302], ["O", 0.5615, 0.2744, 0.8441], ["O", 0.892, 0.3866, 0.4427], ["O", 0.647, 0.8462, 0.7139], ["O", 0.4056, 0.9117, 0.5515], ["O", 0.9978, 0.763, 0.5169], ["O", 0.1314, 0.0754, 0.8238], ["O", 0.2902, 0.4734, 0.959], ["O", 0.0665, 0.204, 0.5236], ["O", 0.3269, 0.5089, 0.8561], ["Si", 0.11, 0.6753, 0.5042], ["O", 0.1751, 0.5851, 0.72], ["O", 0.3938, 0.8731, 0.6929], ["O", 0.5721, 0.3579, 0.6697], ["O", 0.0551, 0.5612, 0.4736], ["O", 0.8858, 0.2677, 0.5959], ["Si", 0.5119, 0.8801, 0.5188], ["Si", 0.505, 0.5956, 0.5251], ["O", 0.6466, 0.9226, 0.5343], ["O", 0.1219, 0.6134, 0.9927], ["O", 0.8654, 0.956, 0.7129], ["Hf", 0.2048, 0.1588, 0.8781], ["O", 0.4865, 0.9619, 0.476], ["O", 0.6316, 0.0156, 0.8119], ["O", 0.809, 0.134, 0.7722], ["O", 0.8825, 0.6924, 0.6529], ["O", 0.5572, 0.5301, 0.8215], ["O", 0.2987, 0.156, 0.5555], ["Hf", 0.9669, 0.702, 0.8025], ["O", 0.8497, 0.4207, 0.6801], ["O", 0.2282, 0.7041, 0.9119], ["O", 0.9014, 0.9068, 0.7887], ["O", 0.2932, 0.1796, 0.7155], ["O", 0.6568, 0.1602, 0.6134], ["O", 0.4714, 0.8065, 0.9568], ["O", 0.2525, 0.9356, 0.9537], ["Hf", 0.5492, 0.8078, 0.6652], ["O", 0.2643, 0.2685, 0.4815], ["O", 0.7351, 0.1956, 0.9113], ["Hf", 0.32, 0.7056, 0.7195], ["O", 0.8141, 0.9796, 0.963], ["O", 0.5534, 0.9293, 0.6195], ["Hf", 0.3876, 0.4267, 0.8048], ["O", 0.0123, 0.4335, 0.734], ["Hf", 0.8908, 0.2208, 0.5347], ["O", 0.4655, 0.3044, 0.7605], ["Hf", 0.9362, 0.086, 0.8139], ["O", 0.2293, 0.3893, 0.7677], ["Hf", 0.5147, 0.5068, 0.6326], ["Hf", 0.0331, 0.8752, 0.7309], ["O", 0.65, 0.5688, 0.5303], ["Hf", 0.8769, 0.0804, 0.9159], ["O", 0.6503, 0.6729, 0.6294], ["Hf", 0.8541, 0.8733, 0.5175], ["O", 0.3759, 0.8085, 0.7745], ["O", 0.9548, 0.7013, 0.7372], ["O", 0.0604, 0.0291, 0.9058], ["O", 0.8506, 0.9928, 0.6328], ["O", 0.0304, 0.5239, 0.9003], ["Hf", 0.4018, 0.9075, 0.9098], ["O", 0.5832, 0.1068, 0.7325], ["O", 0.9448, 0.2136, 0.8634], ["O", 0.1276, 0.1199, 0.9885], ["O", 0.0253, 0.2135, 0.7691], ["O", 0.9827, 0.7618, 0.951], ["O", 0.8378, 0.5775, 0.5823], ["Si", 0.7953, 0.6931, 0.6116], ["Hf", 0.4743, 0.2221, 0.6979], ["Hf", 0.7228, 0.9515, 0.757], ["O", 0.8019, 0.8128, 0.5812], ["O", 0.8427, 0.0452, 0.5473], ["O", 0.1476, 0.3186, 0.9021], ["Hf", 0.758, 0.2985, 0.6358], ["O", 0.4991, 0.276, 0.952], ["O", 0.2521, 0.9068, 0.8673], ["O", 0.0819, 0.5592, 0.801], ["O", 0.4605, 0.5098, 0.4839], ["O", 0.6257, 0.6204, 0.4363], ["Hf", 0.2123, 0.1924, 0.7732], ["O", 0.3699, 0.0686, 0.7945], ["O", 0.0942, 0.5298, 0.6349], ["Hf", 0.8667, 0.632, 0.8997]]}, "definitions": "The barrier for holes is the channel's valence edge less the insulator's, and that for electrons is the insulator's conduction edge less the channel's. By our own rule, the glass's valence edge passes over one filled level for every 20 anions, which in oxides usually puts it 0.2 to 0.7 eV under the highest, and with nitrogen can put it further. Its conduction edge passes over up to as many empty levels that are spread over fewer than ten atoms.", "run_times": ["r²SCAN and HSE06 on the channel's crystal in our DFT code (8 atoms): 26 s on 16 vCPUs (Intel Xeon).", "melt, quench and vibrations of the glass with PET-MAD, 6 runs (105 atoms): 2,193 to 2,435 s each on 4 vCPUs (AMD EPYC).", "r²SCAN relaxation of the glass in our DFT code, 6 runs (105 atoms): 224 to 977 s each on 16 vCPUs (AMD EPYC, Intel Xeon).", "levels of the glass in our DFT code, once with HSE06 and twice with dielectric-dependent PBE0, 6 runs (105 atoms): 405 to 776 s each on 16 vCPUs (AMD EPYC, Intel Xeon).", "melt and quench of the insulator on the channel with PET-MAD, 10 runs (224 atoms): 800 to 1,470 s each on 16 vCPUs (AMD EPYC, Intel Xeon).", "r²SCAN relaxation of the stack in our DFT code, 10 runs (224 atoms): 174 to 347 s each on 16 vCPUs (AMD EPYC, Intel Xeon)."]}